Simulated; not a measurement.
{"formula": "CaMgSn2Se4", "space_group": "P2/m", "property": "relaxed structure and formation energy", "method": {"name": "r²SCAN+rVV10", "program": "dft"}, "notes": ["A learned potential took the relaxation's first steps, and DFT finished it. No distortion of lower symmetry was looked for, except any that an order of spins or orbitals brings, so the crystal may be unstable against one.", "The values with spin–orbit coupling rest on a further run, with no atom moved. All the others leave it out.", "The hull is built from a list of measured and predicted phases of these elements, in the same method. Most of those were relaxed by a learned potential and then loosely by DFT, which in a few left the potential's cell as it was.", "A label such as Sn1 counts that element's sites, in the structure's order.", "The formation energy is relative to fcc Ca, hcp Mg, grey Sn and trigonal Se.", "Our list of phases has no other structure of this formula, so none was compared."], "caution": "Some of these results are doubtful; see the notes after them.", "values": {"formation_energy_eV_per_atom": -1.098, "energy_above_hull_meV_per_atom": 94, "cohesive_energy_eV_per_atom": 3.82, "band_gap_eV": 0.58, "gap_is_direct": false, "least_direct_gap_eV": 0.67, "density_g_per_cm3": 5.05, "volume_Å3_per_atom": 25.39, "magnetic_order": "none", "formation_energy_with_spin_orbit_eV_per_atom": -1.091, "band_gap_with_spin_orbit_eV": 0.55, "least_direct_gap_with_spin_orbit_eV": 0.63, "dimensions_of_bonding": 3, "is_polar": false, "nearest_neighbours_Å": {"Mg–Se": 2.83, "Ca–Se": 2.91, "Sn–Se": 2.97}, "neighbours": {"Ca": "6 Se (4 at 2.91 and 2 at 2.92 Å) [CaSe₆ octahedron, angles 86 to 94°]", "Mg": "6 Se at 2.83 Å [MgSe₆ octahedron, angles 86 to 94°]", "Sn1": "6 Se at 3.05 Å [SnSe₆ octahedron, angles 85 to 95°]", "Sn2": "6 Se at 2.97 Å [SnSe₆ octahedron, angles 85 to 95°]", "Se1": "2 Mg at 2.83 Å, 1 Ca at 2.92 Å and 3 Sn (1 at 2.97 and 2 at 3.05 Å)", "Se2": "1 Mg at 2.83 Å, 2 Ca at 2.91 Å and 3 Sn (2 at 2.97 and 1 at 3.05 Å)"}, "lowest_mixture_of_other_formulas": [{"formula": "SnSe", "space_group": "Pnma", "share_of_atoms": 0.5, "formation_energy_eV_per_atom": -0.478, "structure_is_from": "the Materials Project"}, {"formula": "CaSe", "space_group": "Fm-3m", "share_of_atoms": 0.25, "formation_energy_eV_per_atom": -2.337, "structure_is_from": "the Materials Project"}, {"formula": "MgSe", "space_group": "Fm-3m", "share_of_atoms": 0.25, "formation_energy_eV_per_atom": -1.473, "structure_is_from": "the Materials Project"}], "energy_above_that_mixture_meV_per_atom": 94}, "structure": {"cell": {"a": 7.178, "b": 4.136, "c": 7.248, "beta": 109.24}, "sites": [["Ca", "1a", 0, 0, 0], ["Mg", "1e", 0.5, 0.5, 0], ["Sn", "1f", 0, 0.5, 0.5], ["Sn", "1g", 0.5, 0, 0.5], ["Se", "2m", 0.2669, 0, 0.7709], ["Se", "2n", 0.2547, 0.5, 0.2354]], "relaxed_in": "r²SCAN+rVV10", "before_relaxation": {"source": "a calculated one from the Alexandria database", "space_group": "P2/m", "cell": {"a": 7.259, "b": 4.183, "c": 7.309, "beta": 109.32}, "sites": [["Ca", "1a", 0, 0, 0], ["Mg", "1e", 0.5, 0.5, 0], ["Sn", "1f", 0, 0.5, 0.5], ["Sn", "1g", 0.5, 0, 0.5], ["Se", "2m", 0.267, 0, 0.7713], ["Se", "2n", 0.2545, 0.5, 0.2354]]}}, "notes_on_the_results": {"notes": ["With a gap as narrow as this crystal's, r²SCAN+rVV10 can put the wrong valley lowest, as it does in Ge.", "Through its 6 Se, Ca shares edges with 2 Ca, 4 Mg and 6 Sn, and corners with 6 Sn. Through its 6 Se, Mg shares edges with 4 Ca, 2 Mg and 6 Sn, and corners with 6 Sn. Through its 6 Se, Sn1 shares edges with 4 Ca, 2 Mg and 6 Sn, and corners with 6 Mg. Through its 6 Se, Sn2 shares edges with 2 Ca, 4 Mg and 6 Sn, and corners with 6 Ca.", "No moments survive from a start with parallel spins.", "The band gap is indirect, from the zone-boundary point k = (0, 0, 0.5) to the zone-boundary point k = (0.5, 0.5, 0). The least direct gap lies at the zone-boundary point k = (0, 0, 0.5). Here k is in the reciprocal axes of the conventional cell.", "At its size, the gap in r²SCAN+rVV10 is typically 20 to 40% too narrow, by our tests, and can be under half the real one."], "on_the_method": {"known_error": "On compounds with a large volume per atom in our tests, it missed measured formation enthalpies by 0.06 eV per atom and volumes by 1.7% on average. Its competing phases and elements may have used any of our builds. Put on one zero, their energies agreed within 0.13 meV per atom in nine of ten, but about one magnetic run in fifty ended in another state."}}, "run_times": {"relaxation_and_ground_state": ["The learned potential PET-MAD, first guess at the structure, which DFT may not use (8 atoms): 13 s on 4 vCPUs (Intel Xeon).", "r²SCAN+rVV10 single point (8 atoms, 48 k-points, spin-polarised): 16 s on 4 vCPUs (AMD EPYC).", "r²SCAN+rVV10 relaxation (8 atoms, 48 k-points, 5 steps): 16 s on 4 vCPUs (AMD EPYC).", "r²SCAN+rVV10 relaxation (8 atoms, 200 k-points, 3 steps): 13 s on 16 vCPUs (AMD EPYC).", "r²SCAN+rVV10 single point with band energies (8 atoms, 120 k-points, bands at 194 k-points): 14 s on 16 vCPUs (AMD EPYC).", "r²SCAN+rVV10 single point with band energies, 2 runs (8 atoms, 120 k-points): 12 s (bands at 33 k-points) and 13 s (bands at 8 k-points) on 4 vCPUs (AMD EPYC).", "r²SCAN+rVV10 single point (8 atoms, 54 k-points): 10 s on 4 vCPUs (AMD EPYC).", "r²SCAN+rVV10+SOC single point with band energies (8 atoms, 54 k-points, bands at 12 k-points): 14 s on 16 vCPUs (AMD EPYC).", "Together these used 16 vCPU-minutes."]}}